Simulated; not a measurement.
{"material": "amorphous Al₀.₅Si₀.₅O₁.₂₇N₀.₃₂ on 4H-SiC", "family": "amorphous insulators on GaN and silicon carbide", "design": {"channel": "4H-SiC", "host": "Al", "guest": "Si", "share": 0.5, "nitrogen": 0.2}, "what": "one periodic stack of amorphous Al₀.₅Si₀.₅O₁.₂₇N₀.₃₂ and 4H-SiC(0001), with two interfaces", "formula": "Al22C120H24N16O65Si142", "method": "Quenched from the melt with the learned potential PET-MAD, and partly relaxed in r²SCAN with the channel's inner planes held. The barriers use this stack's line-up, HSE06 edges for the channel, and dielectric-dependent PBE0 edges for the vibrating glass. The channel is two mirrored halves, whose backs are capped with hydrogen and face each other across a gap.", "check_against_measurements": {"summary": "Barriers for holes were compared with 18 photoemission values from three groups, mostly of simple oxides on GaN. A change of insulator within one group's values was 0.63 eV off, against 1.03 eV for predicting no change, but among the metal oxides alone it was hardly better than predicting no change. Barriers for electrons failed the same check (1.6 eV off, no better than no change), and oxynitrides, the interface's own dipole and the other properties are unchecked.", "properties": {"barrier for holes": {"bar": "missed, with an error in a change of 0.63 eV, where 0.5 was allowed and predicting no change gives 1.03", "least_change_taken_as_resolved": "0.65 eV"}}, "failed": {"barrier for electrons": "an error in a change of 1.63 eV, against a bar of 0.50 and 1.60 for predicting no change"}}, "known_limit": "Against 12 measured cases on GaN and SiC, ten of this method's conduction edges were within about 0.8 eV, as often high as low. MgO's was about 3 eV too low, and that of an oxide of Al and Ti 1.5 eV too high. So a change in the barrier for electrons between insulators was no better than predicting none.", "caveats": ["By our own rule, a cell is partly crystallised if its cations' strongest Bragg peak is over half a perfect crystal's. Glassy ones have 0.15 to 0.4 of it, and some lie between.", "The hybrid's gaps of these glasses can miss those of real films by about 2 eV either way. Silica's is 9.9 eV against a measured 8.9 (Afanas'ev and Stesmans, 2000), and MgO's barriers on GaN are 2.3 eV for holes and 0.1 for electrons, against a measured 1.2 and 2.8 (Supardan and colleagues, 2019)."], "against_photoemission": "This very pair wasn't compared. In the check's Al₂O₃ on 4H-SiC, the insulator's conduction edge over the channel's valence edge is 0.82 eV below one group's measured value, and the barrier for holes is 0.71 eV above one group's measured value. In the check's Al₂Hf₂O₇ on 4H-SiC, the insulator's conduction edge over the channel's valence edge is 0.24 eV below one group's measured value, and the barrier for holes is 1.01 eV above one group's measured value. In the check's SiO₂ on 4H-SiC, the insulator's conduction edge over the channel's valence edge is 0.13 eV above one group's measured value, and the barrier for holes is 0.88 eV above one group's measured value. Nitrogen moves the valence edge, and this design may miss by another amount.", "quench_ps": 13.8, "partly_crystallised": false, "strongest_bragg_peak_of_the_cations": 0.214, "barriers_ev": {"electrons": 1.63, "holes": 2.121}, "r2scan_gap_at_one_k_point_ev": 2.4, "largest_force_left_ev_angstrom": 0.051, "structure_from_learned_potential": {"lattice_angstrom": [[9.228, 5.328, 0.0], [-9.228, 5.328, 0.0], [0.0, 0.0, 46.087]], "sites_fractional": [["Si", 0.9932, 0.4958, 0.5955], ["Si", 0.168, 0.8372, 0.597], ["Si", 0.0009, 0.0021, 0.5943], ["Si", 0.1685, 0.3382, 0.5978], ["Si", 0.3368, 0.6695, 0.5944], ["Si", 0.3347, 0.1688, 0.5947], ["Si", 0.4959, 0.4995, 0.5951], ["Si", 0.6662, 0.8333, 0.5921], ["Si", 0.5044, 0.0018, 0.5932], ["Si", 0.6648, 0.3397, 0.5981], ["Si", 0.8326, 0.6705, 0.5942], ["Si", 0.8321, 0.1652, 0.5918], ["C", 0.1639, 0.6665, 0.5835], ["C", 0.3341, 0.9989, 0.5818], ["C", 0.1665, 0.17, 0.5822], ["C", 0.3309, 0.5007, 0.581], ["C", 0.5008, 0.8347, 0.5795], ["C", 0.5007, 0.3355, 0.5811], ["C", 0.665, 0.6659, 0.5807], ["C", 0.8345, 0.0009, 0.5793], ["C", 0.668, 0.1724, 0.5811], ["C", 0.8324, 0.5028, 0.5821], ["C", 0.0027, 0.8355, 0.5813], ["C", 0.0003, 0.3334, 0.5817], ["Si", 0.1656, 0.6666, 0.5409], ["Si", 0.333, 0.9993, 0.5404], ["Si", 0.1666, 0.168, 0.5407], ["Si", 0.3326, 0.4994, 0.5403], ["Si", 0.5002, 0.8334, 0.5393], ["Si", 0.5005, 0.334, 0.5405], ["Si", 0.6659, 0.6659, 0.5398], ["Si", 0.8339, 0.0004, 0.5391], ["Si", 0.6666, 0.1682, 0.54], ["Si", 0.8327, 0.5002, 0.5405], ["Si", 0.001, 0.8337, 0.5402], ["Si", 0.0008, 0.3336, 0.5402], ["C", 0.1667, 0.5, 0.5264], ["C", 0.3333, 0.8333, 0.5264], ["C", 0.1667, 1.0, 0.5264], ["C", 0.3333, 0.3333, 0.5264], ["C", 0.5, 0.6667, 0.5264], ["C", 0.5, 0.1667, 0.5264], ["C", 0.6667, 0.5, 0.5264], ["C", 0.8333, 0.8333, 0.5264], ["C", 0.6667, 1.0, 0.5264], ["C", 0.8333, 0.3333, 0.5264], ["C", 0.0, 0.6667, 0.5264], ["C", 0.0, 0.1667, 0.5264], ["Si", 0.1667, 0.5, 0.4854], ["Si", 0.3333, 0.8333, 0.4854], ["Si", 0.1667, 1.0, 0.4854], ["Si", 0.3333, 0.3333, 0.4854], ["Si", 0.5, 0.6667, 0.4854], ["Si", 0.5, 0.1667, 0.4854], ["Si", 0.6667, 0.5, 0.4854], ["Si", 0.8333, 0.8333, 0.4854], ["Si", 0.6667, 1.0, 0.4854], ["Si", 0.8333, 0.3333, 0.4854], ["Si", 0.0, 0.6667, 0.4854], ["Si", 0.0, 0.1667, 0.4854], ["C", 0.1667, 0.6667, 0.4717], ["C", 0.3333, 0.0, 0.4717], ["C", 0.1667, 0.1667, 0.4717], ["C", 0.3333, 0.5, 0.4717], ["C", 0.5, 0.8333, 0.4717], ["C", 0.5, 0.3333, 0.4717], ["C", 0.6667, 0.6667, 0.4717], ["C", 0.8333, 0.0, 0.4717], ["C", 0.6667, 0.1667, 0.4717], ["C", 0.8333, 0.5, 0.4717], ["C", 0.0, 0.8333, 0.4717], ["C", 0.0, 0.3333, 0.4717], ["Si", 0.1667, 0.6667, 0.4307], ["Si", 0.3333, 0.0, 0.4307], ["Si", 0.1667, 0.1667, 0.4307], ["Si", 0.3333, 0.5, 0.4307], ["Si", 0.5, 0.8333, 0.4307], ["Si", 0.5, 0.3333, 0.4307], ["Si", 0.6667, 0.6667, 0.4307], ["Si", 0.8333, 0.0, 0.4307], ["Si", 0.6667, 0.1667, 0.4307], ["Si", 0.8333, 0.5, 0.4307], ["Si", 0.0, 0.8333, 0.4307], ["Si", 0.0, 0.3333, 0.4307], ["C", 1.0, 0.5, 0.4172], ["C", 0.1667, 0.8333, 0.4172], ["C", 0.0, 0.0, 0.4172], ["C", 0.1667, 0.3333, 0.4172], ["C", 0.3333, 0.6667, 0.4172], ["C", 0.3333, 0.1667, 0.4172], ["C", 0.5, 0.5, 0.4172], ["C", 0.6667, 0.8333, 0.4172], ["C", 0.5, 1.0, 0.4172], ["C", 0.6667, 0.3333, 0.4172], ["C", 0.8333, 0.6667, 0.4172], ["C", 0.8333, 0.1667, 0.4172], ["Si", 1.0, 0.5, 0.3761], ["Si", 0.1667, 0.8333, 0.3761], ["Si", 0.0, 0.0, 0.3761], ["Si", 0.1667, 0.3333, 0.3761], ["Si", 0.3333, 0.6667, 0.3761], ["Si", 0.3333, 0.1667, 0.3761], ["Si", 0.5, 0.5, 0.3761], ["Si", 0.6667, 0.8333, 0.3761], ["Si", 0.5, 1.0, 0.3761], ["Si", 0.6667, 0.3333, 0.3761], ["Si", 0.8333, 0.6667, 0.3761], ["Si", 0.8333, 0.1667, 0.3761], ["C", 0.1667, 0.6667, 0.3624], ["C", 0.3333, 0.0, 0.3624], ["C", 0.1667, 0.1667, 0.3624], ["C", 0.3333, 0.5, 0.3624], ["C", 0.5, 0.8333, 0.3624], ["C", 0.5, 0.3333, 0.3624], ["C", 0.6667, 0.6667, 0.3624], ["C", 0.8333, 0.0, 0.3624], ["C", 0.6667, 0.1667, 0.3624], ["C", 0.8333, 0.5, 0.3624], ["C", 0.0, 0.8333, 0.3624], ["C", 0.0, 0.3333, 0.3624], ["H", 0.1667, 0.6667, 0.3392], ["H", 0.3333, 0.0, 0.3392], ["H", 0.1667, 0.1667, 0.3392], ["H", 0.3333, 0.5, 0.3392], ["H", 0.5, 0.8333, 0.3392], ["H", 0.5, 0.3333, 0.3392], ["H", 0.6667, 0.6667, 0.3392], ["H", 0.8333, 0.0, 0.3392], ["H", 0.6667, 0.1667, 0.3392], ["H", 0.8333, 0.5, 0.3392], ["H", 0.0, 0.8333, 0.3392], ["H", 0.0, 0.3333, 0.3392], ["Si", 0.008, 0.5092, 0.9996], ["Si", 0.1624, 0.8412, 0.9989], ["Si", 0.0005, 0.0072, 0.0024], ["Si", 0.1626, 0.3329, 0.9991], ["Si", 0.335, 0.6746, 0.0014], ["Si", 0.3389, 0.1748, 0.9983], ["Si", 0.5013, 0.507, 0.9972], ["Si", 0.6704, 0.8356, 0.0029], ["Si", 0.5003, 0.0023, 0.001], ["Si", 0.6744, 0.3397, 0.9985], ["Si", 0.8315, 0.665, 0.0025], ["Si", 0.8313, 0.1687, 0.0008], ["C", 0.1675, 0.6753, 0.0138], ["C", 0.3332, 0.0043, 0.0124], ["C", 0.1708, 0.1718, 0.0135], ["C", 0.3309, 0.501, 0.012], ["C", 0.5034, 0.8374, 0.0148], ["C", 0.5051, 0.3399, 0.0117], ["C", 0.6661, 0.6672, 0.0145], ["C", 0.8347, 0.0046, 0.0155], ["C", 0.666, 0.17, 0.0135], ["C", 0.8392, 0.5027, 0.0142], ["C", 0.9972, 0.8374, 0.014], ["C", 0.0002, 0.338, 0.013], ["Si", 0.1663, 0.668, 0.0547], ["Si", 0.3333, 0.001, 0.0542], ["Si", 0.1683, 0.1682, 0.0547], ["Si", 0.3328, 0.4995, 0.0539], ["Si", 0.5005, 0.834, 0.0553], ["Si", 0.501, 0.3346, 0.0536], ["Si", 0.6659, 0.6659, 0.0551], ["Si", 0.8336, 0.0008, 0.0557], ["Si", 0.6665, 0.1675, 0.0546], ["Si", 0.8345, 0.5, 0.0549], ["Si", 0.9996, 0.8339, 0.055], ["Si", 0.0001, 0.3346, 0.0545], ["C", 0.1667, 0.5, 0.0682], ["C", 0.3333, 0.8333, 0.0682], ["C", 0.1667, 1.0, 0.0682], ["C", 0.3333, 0.3333, 0.0682], ["C", 0.5, 0.6667, 0.0682], ["C", 0.5, 0.1667, 0.0682], ["C", 0.6667, 0.5, 0.0682], ["C", 0.8333, 0.8333, 0.0682], ["C", 0.6667, 1.0, 0.0682], ["C", 0.8333, 0.3333, 0.0682], ["C", 0.0, 0.6667, 0.0682], ["C", 0.0, 0.1667, 0.0682], ["Si", 0.1667, 0.5, 0.1093], ["Si", 0.3333, 0.8333, 0.1093], ["Si", 0.1667, 1.0, 0.1093], ["Si", 0.3333, 0.3333, 0.1093], ["Si", 0.5, 0.6667, 0.1093], ["Si", 0.5, 0.1667, 0.1093], ["Si", 0.6667, 0.5, 0.1093], ["Si", 0.8333, 0.8333, 0.1093], ["Si", 0.6667, 1.0, 0.1093], ["Si", 0.8333, 0.3333, 0.1093], ["Si", 0.0, 0.6667, 0.1093], ["Si", 0.0, 0.1667, 0.1093], ["C", 0.1667, 0.6667, 0.123], ["C", 0.3333, 0.0, 0.123], ["C", 0.1667, 0.1667, 0.123], ["C", 0.3333, 0.5, 0.123], ["C", 0.5, 0.8333, 0.123], ["C", 0.5, 0.3333, 0.123], ["C", 0.6667, 0.6667, 0.123], ["C", 0.8333, 0.0, 0.123], ["C", 0.6667, 0.1667, 0.123], ["C", 0.8333, 0.5, 0.123], ["C", 0.0, 0.8333, 0.123], ["C", 0.0, 0.3333, 0.123], ["Si", 0.1667, 0.6667, 0.1639], ["Si", 0.3333, 0.0, 0.1639], ["Si", 0.1667, 0.1667, 0.1639], ["Si", 0.3333, 0.5, 0.1639], ["Si", 0.5, 0.8333, 0.1639], ["Si", 0.5, 0.3333, 0.1639], ["Si", 0.6667, 0.6667, 0.1639], ["Si", 0.8333, 0.0, 0.1639], ["Si", 0.6667, 0.1667, 0.1639], ["Si", 0.8333, 0.5, 0.1639], ["Si", 0.0, 0.8333, 0.1639], ["Si", 0.0, 0.3333, 0.1639], ["C", 1.0, 0.5, 0.1774], ["C", 0.1667, 0.8333, 0.1774], ["C", 0.0, 0.0, 0.1774], ["C", 0.1667, 0.3333, 0.1774], ["C", 0.3333, 0.6667, 0.1774], ["C", 0.3333, 0.1667, 0.1774], ["C", 0.5, 0.5, 0.1774], ["C", 0.6667, 0.8333, 0.1774], ["C", 0.5, 1.0, 0.1774], ["C", 0.6667, 0.3333, 0.1774], ["C", 0.8333, 0.6667, 0.1774], ["C", 0.8333, 0.1667, 0.1774], ["Si", 1.0, 0.5, 0.2185], ["Si", 0.1667, 0.8333, 0.2185], ["Si", 0.0, 0.0, 0.2185], ["Si", 0.1667, 0.3333, 0.2185], ["Si", 0.3333, 0.6667, 0.2185], ["Si", 0.3333, 0.1667, 0.2185], ["Si", 0.5, 0.5, 0.2185], ["Si", 0.6667, 0.8333, 0.2185], ["Si", 0.5, 1.0, 0.2185], ["Si", 0.6667, 0.3333, 0.2185], ["Si", 0.8333, 0.6667, 0.2185], ["Si", 0.8333, 0.1667, 0.2185], ["C", 0.1667, 0.6667, 0.2322], ["C", 0.3333, 0.0, 0.2322], ["C", 0.1667, 0.1667, 0.2322], ["C", 0.3333, 0.5, 0.2322], ["C", 0.5, 0.8333, 0.2322], ["C", 0.5, 0.3333, 0.2322], ["C", 0.6667, 0.6667, 0.2322], ["C", 0.8333, 0.0, 0.2322], ["C", 0.6667, 0.1667, 0.2322], ["C", 0.8333, 0.5, 0.2322], ["C", 0.0, 0.8333, 0.2322], ["C", 0.0, 0.3333, 0.2322], ["H", 0.1667, 0.6667, 0.2554], ["H", 0.3333, 0.0, 0.2554], ["H", 0.1667, 0.1667, 0.2554], ["H", 0.3333, 0.5, 0.2554], ["H", 0.5, 0.8333, 0.2554], ["H", 0.5, 0.3333, 0.2554], ["H", 0.6667, 0.6667, 0.2554], ["H", 0.8333, 0.0, 0.2554], ["H", 0.6667, 0.1667, 0.2554], ["H", 0.8333, 0.5, 0.2554], ["H", 0.0, 0.8333, 0.2554], ["H", 0.0, 0.3333, 0.2554], ["O", 0.6849, 0.7422, 0.8179], ["Si", 0.0347, 0.6605, 0.7718], ["O", 0.5969, 0.1034, 0.7198], ["N", 0.5664, 0.9093, 0.9174], ["N", 0.2961, 0.5429, 0.918], ["Al", 0.6525, 0.881, 0.8026], ["N", 0.3937, 0.3497, 0.9119], ["Al", 0.6682, 0.9865, 0.9496], ["N", 0.856, 0.0605, 0.7227], ["O", 0.0141, 0.0624, 0.866], ["Al", 0.8223, 0.4344, 0.6583], ["O", 0.8396, 0.1787, 0.8683], ["O", 0.0223, 0.5312, 0.962], ["N", 0.6531, 0.9896, 0.6788], ["Al", 0.5097, 0.1467, 0.7492], ["Al", 0.7837, 0.1561, 0.7036], ["Si", 0.7188, 0.1557, 0.8444], ["N", 0.83, 0.1477, 0.964], ["O", 0.2003, 0.6322, 0.872], ["Al", 0.1344, 0.0135, 0.8785], ["O", 0.3627, 0.9247, 0.8694], ["N", 0.3939, 0.3311, 0.6786], ["Si", 0.6794, 0.624, 0.7318], ["Si", 0.3649, 0.8108, 0.7652], ["O", 0.514, 0.4478, 0.857], ["N", 0.1615, 0.3511, 0.6356], ["Al", 0.8087, 0.7612, 0.7888], ["Si", 0.954, 0.6846, 0.7084], ["Al", 0.9348, 0.1002, 0.7588], ["O", 0.6739, 0.605, 0.7672], ["Si", 0.1752, 0.8062, 0.6668], ["O", 0.129, 0.3059, 0.9631], ["Si", 0.3022, 0.5642, 0.8809], ["O", 0.3888, 0.2169, 0.7368], ["Al", 0.3982, 0.6064, 0.7211], ["O", 0.9295, 0.5492, 0.8578], ["O", 0.8198, 0.9306, 0.78], ["N", 0.663, 0.3515, 0.6351], ["O", 0.8818, 0.2246, 0.7719], ["O", 0.4799, 0.4951, 0.6299], ["O", 0.3566, 0.8692, 0.679], ["O", 0.8479, 0.7336, 0.7248], ["O", 0.9652, 0.7489, 0.7869], ["O", 0.8262, 0.1501, 0.6296], ["O", 0.3587, 0.687, 0.6289], ["O", 0.671, 0.0172, 0.8251], ["Si", 0.5117, 0.0213, 0.6881], ["Si", 0.2194, 0.7865, 0.8828], ["Al", 0.2089, 0.6208, 0.9397], ["O", 0.2631, 0.4088, 0.8667], ["Si", 0.832, 0.8378, 0.6427], ["O", 0.7858, 0.6787, 0.8698], ["Si", 0.4362, 0.1007, 0.8761], ["O", 0.3386, 0.1666, 0.6291], ["Al", 0.3392, 0.4315, 0.6558], ["N", 0.3501, 0.428, 0.7346], ["O", 0.9335, 0.4946, 0.7888], ["O", 0.7084, 0.51, 0.8164], ["O", 0.1414, 0.642, 0.669], ["O", 0.1413, 0.8558, 0.9641], ["O", 0.7969, 0.2976, 0.821], ["O", 0.8728, 0.3033, 0.6781], ["Al", 0.7458, 0.8945, 0.7031], ["Si", 0.5913, 0.8012, 0.8951], ["O", 0.3671, 0.5793, 0.6827], ["N", 0.6868, 0.8524, 0.6295], ["Si", 0.8076, 0.3098, 0.7833], ["O", 0.8735, 0.8248, 0.9274], ["N", 0.4426, 0.1093, 0.9138], ["O", 0.7091, 0.3575, 0.9638], ["O", 0.9605, 0.4573, 0.6312], ["Al", 0.4259, 0.9445, 0.9289], ["O", 0.1708, 0.0593, 0.9187], ["Si", 0.3691, 0.3374, 0.8734], ["O", 0.5884, 0.6622, 0.9145], ["Si", 0.2976, 0.2902, 0.7594], ["O", 0.513, 0.9976, 0.9652], ["N", 0.5191, 0.5378, 0.9612], ["O", 0.342, 0.1827, 0.9628], ["Si", 0.8867, 0.0679, 0.8825], ["N", 0.3179, 0.1587, 0.8663], ["O", 0.2542, 0.7838, 0.919], ["Al", 0.4806, 0.2668, 0.6528], ["O", 0.9781, 0.9802, 0.6298], ["O", 0.6102, 0.4646, 0.7185], ["O", 0.8216, 0.8399, 0.6766], ["O", 0.0121, 0.6362, 0.737], ["O", 0.1279, 0.1818, 0.764], ["Si", 0.6732, 0.9942, 0.642], ["O", 0.8633, 0.5585, 0.6859], ["Al", 0.7112, 0.7076, 0.9453], ["Si", 0.9131, 0.655, 0.8813], ["O", 0.395, 0.9738, 0.7612], ["O", 0.0841, 0.8296, 0.692], ["O", 0.8846, 0.5689, 0.9124], ["O", 0.8205, 0.6455, 0.9669], ["O", 0.4681, 0.6969, 0.8714], ["O", 0.4896, 0.808, 0.7846], ["O", 0.6831, 0.8412, 0.967], ["O", 0.4075, 0.3412, 0.7868], ["Al", 0.5958, 0.4219, 0.7854], ["O", 0.2006, 0.7185, 0.7803], ["O", 0.0071, 0.0294, 0.9658], ["O", 0.3531, 0.728, 0.7347], ["O", 0.6043, 0.7188, 0.7207], ["N", 0.6529, 0.2949, 0.7711], ["O", 0.5919, 0.1745, 0.8594], ["Al", 0.6561, 0.6027, 0.8435], ["O", 0.3313, 0.6958, 0.9673], ["O", 0.5352, 0.9999, 0.6285], ["N", 0.0789, 0.816, 0.881], ["O", 0.7463, 0.906, 0.8805], ["O", 0.1716, 0.8504, 0.6335], ["O", 0.9491, 0.1328, 0.9157], ["Al", 0.3197, 0.6878, 0.6641], ["Si", 0.4325, 0.3568, 0.7127], ["Al", 0.9839, 0.3135, 0.6472], ["O", 0.8321, 0.6939, 0.6299], ["Al", 0.8505, 0.5114, 0.9473], ["O", 0.4941, 0.1465, 0.676], ["Si", 0.4327, 0.51, 0.9289], ["Al", 0.0448, 0.9128, 0.9409], ["Si", 0.3468, 0.1844, 0.9271], ["Si", 0.9826, 0.1635, 0.9496], ["Al", 0.8557, 0.4875, 0.8256]]}, "structure_after_r2scan": {"lattice_angstrom": [[9.228, 5.328, 0.0], [-9.228, 5.328, 0.0], [0.0, 0.0, 46.087]], "sites_fractional": [["Si", 0.9917, 0.4922, 0.5953], ["Si", 0.1666, 0.8338, 0.5968], ["Si", 0.9993, 0.9985, 0.5941], ["Si", 0.1671, 0.3346, 0.5976], ["Si", 0.3356, 0.6667, 0.5944], ["Si", 0.3334, 0.1654, 0.5944], ["Si", 0.4941, 0.4963, 0.595], ["Si", 0.6651, 0.8298, 0.5918], ["Si", 0.5033, 0.9986, 0.5929], ["Si", 0.6632, 0.336, 0.5978], ["Si", 0.8317, 0.6674, 0.5939], ["Si", 0.8303, 0.1615, 0.5916], ["C", 0.1626, 0.6633, 0.5836], ["C", 0.3332, 0.9962, 0.5818], ["C", 0.1654, 0.1667, 0.5821], ["C", 0.3299, 0.4985, 0.581], ["C", 0.4993, 0.8316, 0.5794], ["C", 0.4992, 0.3327, 0.5809], ["C", 0.6636, 0.6624, 0.5805], ["C", 0.8335, 0.9982, 0.5792], ["C", 0.6668, 0.1695, 0.581], ["C", 0.8313, 0.4999, 0.582], ["C", 0.0019, 0.8329, 0.5811], ["C", 0.9987, 0.3303, 0.5816], ["Si", 0.1653, 0.666, 0.541], ["Si", 0.333, 0.9988, 0.5404], ["Si", 0.1664, 0.1673, 0.5407], ["Si", 0.3324, 0.499, 0.5403], ["Si", 0.4998, 0.8327, 0.5393], ["Si", 0.5004, 0.3335, 0.5404], ["Si", 0.6656, 0.6652, 0.5398], ["Si", 0.8337, 0.9999, 0.5391], ["Si", 0.6664, 0.1679, 0.54], ["Si", 0.8325, 0.4998, 0.5405], ["Si", 0.001, 0.8333, 0.5402], ["Si", 0.0004, 0.3329, 0.5402], ["C", 0.1667, 0.5, 0.5264], ["C", 0.3333, 0.8333, 0.5264], ["C", 0.1667, 1.0, 0.5264], ["C", 0.3333, 0.3333, 0.5264], ["C", 0.5, 0.6667, 0.5264], ["C", 0.5, 0.1667, 0.5264], ["C", 0.6667, 0.5, 0.5264], ["C", 0.8333, 0.8333, 0.5264], ["C", 0.6667, 1.0, 0.5264], ["C", 0.8333, 0.3333, 0.5264], ["C", 0.0, 0.6667, 0.5264], ["C", 0.0, 0.1667, 0.5264], ["Si", 0.1667, 0.5, 0.4854], ["Si", 0.3333, 0.8333, 0.4854], ["Si", 0.1667, 1.0, 0.4854], ["Si", 0.3333, 0.3333, 0.4854], ["Si", 0.5, 0.6667, 0.4854], ["Si", 0.5, 0.1667, 0.4854], ["Si", 0.6667, 0.5, 0.4854], ["Si", 0.8333, 0.8333, 0.4854], ["Si", 0.6667, 1.0, 0.4854], ["Si", 0.8333, 0.3333, 0.4854], ["Si", 0.0, 0.6667, 0.4854], ["Si", 0.0, 0.1667, 0.4854], ["C", 0.1667, 0.6667, 0.4717], ["C", 0.3333, 0.0, 0.4717], ["C", 0.1667, 0.1667, 0.4717], ["C", 0.3333, 0.5, 0.4717], ["C", 0.5, 0.8333, 0.4717], ["C", 0.5, 0.3333, 0.4717], ["C", 0.6667, 0.6667, 0.4717], ["C", 0.8333, 0.0, 0.4717], ["C", 0.6667, 0.1667, 0.4717], ["C", 0.8333, 0.5, 0.4717], ["C", 0.0, 0.8333, 0.4717], ["C", 0.0, 0.3333, 0.4717], ["Si", 0.1667, 0.6667, 0.4307], ["Si", 0.3333, 0.0, 0.4307], ["Si", 0.1667, 0.1667, 0.4307], ["Si", 0.3333, 0.5, 0.4307], ["Si", 0.5, 0.8333, 0.4307], ["Si", 0.5, 0.3333, 0.4307], ["Si", 0.6667, 0.6667, 0.4307], ["Si", 0.8333, 0.0, 0.4307], ["Si", 0.6667, 0.1667, 0.4307], ["Si", 0.8333, 0.5, 0.4307], ["Si", 0.0, 0.8333, 0.4307], ["Si", 0.0, 0.3333, 0.4307], ["C", 1.0, 0.5, 0.4172], ["C", 0.1667, 0.8333, 0.4172], ["C", 0.0, 0.0, 0.4172], ["C", 0.1667, 0.3333, 0.4172], ["C", 0.3333, 0.6667, 0.4172], ["C", 0.3333, 0.1667, 0.4172], ["C", 0.5, 0.5, 0.4172], ["C", 0.6667, 0.8333, 0.4172], ["C", 0.5, 1.0, 0.4172], ["C", 0.6667, 0.3333, 0.4172], ["C", 0.8333, 0.6667, 0.4172], ["C", 0.8333, 0.1667, 0.4172], ["Si", 1.0, 0.5, 0.3761], ["Si", 0.1667, 0.8333, 0.3761], ["Si", 0.0, 0.0, 0.3761], ["Si", 0.1667, 0.3333, 0.3761], ["Si", 0.3333, 0.6667, 0.3761], ["Si", 0.3333, 0.1667, 0.3761], ["Si", 0.5, 0.5, 0.3761], ["Si", 0.6667, 0.8333, 0.3761], ["Si", 0.5, 1.0, 0.3761], ["Si", 0.6667, 0.3333, 0.3761], ["Si", 0.8333, 0.6667, 0.3761], ["Si", 0.8333, 0.1667, 0.3761], ["C", 0.1667, 0.6667, 0.3624], ["C", 0.3333, 0.0, 0.3624], ["C", 0.1667, 0.1667, 0.3624], ["C", 0.3333, 0.5, 0.3624], ["C", 0.5, 0.8333, 0.3624], ["C", 0.5, 0.3333, 0.3624], ["C", 0.6667, 0.6667, 0.3624], ["C", 0.8333, 0.0, 0.3624], ["C", 0.6667, 0.1667, 0.3624], ["C", 0.8333, 0.5, 0.3624], ["C", 0.0, 0.8333, 0.3624], ["C", 0.0, 0.3333, 0.3624], ["H", 0.1667, 0.6667, 0.3392], ["H", 0.3333, 0.0, 0.3392], ["H", 0.1667, 0.1667, 0.3392], ["H", 0.3333, 0.5, 0.3392], ["H", 0.5, 0.8333, 0.3392], ["H", 0.5, 0.3333, 0.3392], ["H", 0.6667, 0.6667, 0.3392], ["H", 0.8333, 0.0, 0.3392], ["H", 0.6667, 0.1667, 0.3392], ["H", 0.8333, 0.5, 0.3392], ["H", 0.0, 0.8333, 0.3392], ["H", 0.0, 0.3333, 0.3392], ["Si", 0.0075, 0.5061, 0.9997], ["Si", 0.1621, 0.838, 0.9988], ["Si", 0.0002, 0.0044, 0.0023], ["Si", 0.1619, 0.33, 0.999], ["Si", 0.3344, 0.6721, 0.0011], ["Si", 0.3381, 0.1712, 0.9982], ["Si", 0.5005, 0.5036, 0.9971], ["Si", 0.67, 0.8326, 0.0027], ["Si", 0.5001, 0.9995, 0.0006], ["Si", 0.6733, 0.3367, 0.9983], ["Si", 0.8311, 0.6624, 0.0023], ["Si", 0.8307, 0.1661, 0.0004], ["C", 0.1672, 0.6727, 0.0137], ["C", 0.3331, 0.0017, 0.0122], ["C", 0.1706, 0.1692, 0.0134], ["C", 0.3304, 0.4988, 0.0118], ["C", 0.503, 0.8349, 0.0146], ["C", 0.504, 0.3369, 0.0117], ["C", 0.6658, 0.6647, 0.0144], ["C", 0.8344, 0.0022, 0.0153], ["C", 0.6655, 0.1675, 0.0133], ["C", 0.8387, 0.5004, 0.0141], ["C", 0.9966, 0.8347, 0.0138], ["C", 0.9997, 0.3353, 0.0129], ["Si", 0.1661, 0.6678, 0.0546], ["Si", 0.3333, 0.0003, 0.054], ["Si", 0.1682, 0.1678, 0.0545], ["Si", 0.3325, 0.4988, 0.0538], ["Si", 0.5005, 0.8336, 0.0551], ["Si", 0.5008, 0.334, 0.0535], ["Si", 0.666, 0.6657, 0.055], ["Si", 0.8334, 0.0003, 0.0555], ["Si", 0.6664, 0.167, 0.0544], ["Si", 0.8345, 0.4995, 0.0548], ["Si", 0.9993, 0.8335, 0.0549], ["Si", 0.9999, 0.334, 0.0544], ["C", 0.1667, 0.5, 0.0682], ["C", 0.3333, 0.8333, 0.0682], ["C", 0.1667, 1.0, 0.0682], ["C", 0.3333, 0.3333, 0.0682], ["C", 0.5, 0.6667, 0.0682], ["C", 0.5, 0.1667, 0.0682], ["C", 0.6667, 0.5, 0.0682], ["C", 0.8333, 0.8333, 0.0682], ["C", 0.6667, 1.0, 0.0682], ["C", 0.8333, 0.3333, 0.0682], ["C", 0.0, 0.6667, 0.0682], ["C", 0.0, 0.1667, 0.0682], ["Si", 0.1667, 0.5, 0.1093], ["Si", 0.3333, 0.8333, 0.1093], ["Si", 0.1667, 1.0, 0.1093], ["Si", 0.3333, 0.3333, 0.1093], ["Si", 0.5, 0.6667, 0.1093], ["Si", 0.5, 0.1667, 0.1093], ["Si", 0.6667, 0.5, 0.1093], ["Si", 0.8333, 0.8333, 0.1093], ["Si", 0.6667, 1.0, 0.1093], ["Si", 0.8333, 0.3333, 0.1093], ["Si", 0.0, 0.6667, 0.1093], ["Si", 0.0, 0.1667, 0.1093], ["C", 0.1667, 0.6667, 0.123], ["C", 0.3333, 0.0, 0.123], ["C", 0.1667, 0.1667, 0.123], ["C", 0.3333, 0.5, 0.123], ["C", 0.5, 0.8333, 0.123], ["C", 0.5, 0.3333, 0.123], ["C", 0.6667, 0.6667, 0.123], ["C", 0.8333, 0.0, 0.123], ["C", 0.6667, 0.1667, 0.123], ["C", 0.8333, 0.5, 0.123], ["C", 0.0, 0.8333, 0.123], ["C", 0.0, 0.3333, 0.123], ["Si", 0.1667, 0.6667, 0.1639], ["Si", 0.3333, 0.0, 0.1639], ["Si", 0.1667, 0.1667, 0.1639], ["Si", 0.3333, 0.5, 0.1639], ["Si", 0.5, 0.8333, 0.1639], ["Si", 0.5, 0.3333, 0.1639], ["Si", 0.6667, 0.6667, 0.1639], ["Si", 0.8333, 0.0, 0.1639], ["Si", 0.6667, 0.1667, 0.1639], ["Si", 0.8333, 0.5, 0.1639], ["Si", 0.0, 0.8333, 0.1639], ["Si", 0.0, 0.3333, 0.1639], ["C", 1.0, 0.5, 0.1774], ["C", 0.1667, 0.8333, 0.1774], ["C", 0.0, 0.0, 0.1774], ["C", 0.1667, 0.3333, 0.1774], ["C", 0.3333, 0.6667, 0.1774], ["C", 0.3333, 0.1667, 0.1774], ["C", 0.5, 0.5, 0.1774], ["C", 0.6667, 0.8333, 0.1774], ["C", 0.5, 1.0, 0.1774], ["C", 0.6667, 0.3333, 0.1774], ["C", 0.8333, 0.6667, 0.1774], ["C", 0.8333, 0.1667, 0.1774], ["Si", 1.0, 0.5, 0.2185], ["Si", 0.1667, 0.8333, 0.2185], ["Si", 0.0, 0.0, 0.2185], ["Si", 0.1667, 0.3333, 0.2185], ["Si", 0.3333, 0.6667, 0.2185], ["Si", 0.3333, 0.1667, 0.2185], ["Si", 0.5, 0.5, 0.2185], ["Si", 0.6667, 0.8333, 0.2185], ["Si", 0.5, 1.0, 0.2185], ["Si", 0.6667, 0.3333, 0.2185], ["Si", 0.8333, 0.6667, 0.2185], ["Si", 0.8333, 0.1667, 0.2185], ["C", 0.1667, 0.6667, 0.2322], ["C", 0.3333, 0.0, 0.2322], ["C", 0.1667, 0.1667, 0.2322], ["C", 0.3333, 0.5, 0.2322], ["C", 0.5, 0.8333, 0.2322], ["C", 0.5, 0.3333, 0.2322], ["C", 0.6667, 0.6667, 0.2322], ["C", 0.8333, 0.0, 0.2322], ["C", 0.6667, 0.1667, 0.2322], ["C", 0.8333, 0.5, 0.2322], ["C", 0.0, 0.8333, 0.2322], ["C", 0.0, 0.3333, 0.2322], ["H", 0.1667, 0.6667, 0.2554], ["H", 0.3333, 0.0, 0.2554], ["H", 0.1667, 0.1667, 0.2554], ["H", 0.3333, 0.5, 0.2554], ["H", 0.5, 0.8333, 0.2554], ["H", 0.5, 0.3333, 0.2554], ["H", 0.6667, 0.6667, 0.2554], ["H", 0.8333, 0.0, 0.2554], ["H", 0.6667, 0.1667, 0.2554], ["H", 0.8333, 0.5, 0.2554], ["H", 0.0, 0.8333, 0.2554], ["H", 0.0, 0.3333, 0.2554], ["O", 0.6813, 0.727, 0.8176], ["Si", 0.0302, 0.6455, 0.7716], ["O", 0.5912, 0.0907, 0.7195], ["N", 0.5657, 0.9019, 0.9171], ["N", 0.2947, 0.535, 0.918], ["Al", 0.648, 0.8652, 0.8028], ["N", 0.392, 0.3407, 0.9118], ["Al", 0.6684, 0.982, 0.9492], ["N", 0.8519, 0.047, 0.7223], ["O", 0.0123, 0.0518, 0.866], ["Al", 0.8176, 0.4236, 0.6582], ["O", 0.8375, 0.1669, 0.8679], ["O", 0.0218, 0.5259, 0.962], ["N", 0.6499, 0.9801, 0.6785], ["Al", 0.5031, 0.1306, 0.7492], ["Al", 0.7801, 0.1438, 0.7037], ["Si", 0.7154, 0.1425, 0.8442], ["N", 0.8294, 0.1441, 0.9635], ["O", 0.1983, 0.623, 0.8718], ["Al", 0.133, 0.0032, 0.8783], ["O", 0.3605, 0.9154, 0.8691], ["N", 0.3894, 0.3192, 0.6782], ["Si", 0.6741, 0.6083, 0.7314], ["Si", 0.3599, 0.7947, 0.7656], ["O", 0.5089, 0.4375, 0.8564], ["N", 0.1591, 0.3454, 0.6353], ["Al", 0.8035, 0.7459, 0.7883], ["Si", 0.9511, 0.6735, 0.7083], ["Al", 0.9287, 0.0847, 0.7585], ["O", 0.668, 0.5886, 0.7669], ["Si", 0.1719, 0.7977, 0.6666], ["O", 0.1274, 0.3012, 0.9629], ["Si", 0.2998, 0.5552, 0.881], ["O", 0.3827, 0.201, 0.7364], ["Al", 0.3923, 0.5912, 0.7209], ["O", 0.928, 0.538, 0.8572], ["O", 0.8128, 0.9146, 0.7796], ["N", 0.6594, 0.3452, 0.6348], ["O", 0.8763, 0.2101, 0.7714], ["O", 0.4759, 0.4886, 0.6298], ["O", 0.3526, 0.8594, 0.679], ["O", 0.8429, 0.7196, 0.7247], ["O", 0.9597, 0.7335, 0.7863], ["O", 0.8241, 0.1439, 0.6295], ["O", 0.3577, 0.6839, 0.6289], ["O", 0.6678, 0.0044, 0.8246], ["Si", 0.5086, 0.0109, 0.6878], ["Si", 0.2175, 0.7772, 0.8825], ["Al", 0.2069, 0.6129, 0.9397], ["O", 0.2599, 0.3995, 0.8668], ["Si", 0.8305, 0.8323, 0.6425], ["O", 0.7826, 0.6649, 0.8696], ["Si", 0.4339, 0.0911, 0.876], ["O", 0.337, 0.1621, 0.6287], ["Al", 0.3353, 0.4206, 0.6557], ["N", 0.3442, 0.412, 0.7342], ["O", 0.9278, 0.4794, 0.7881], ["O", 0.7044, 0.4945, 0.8162], ["O", 0.1373, 0.6332, 0.6683], ["O", 0.1401, 0.8506, 0.964], ["O", 0.7932, 0.2837, 0.8207], ["O", 0.8693, 0.2927, 0.6781], ["Al", 0.7413, 0.8807, 0.7032], ["Si", 0.589, 0.7917, 0.895], ["O", 0.3593, 0.5657, 0.6826], ["N", 0.6855, 0.8465, 0.6292], ["Si", 0.802, 0.2945, 0.7831], ["O", 0.8718, 0.8176, 0.927], ["N", 0.44, 0.0997, 0.9135], ["O", 0.7079, 0.353, 0.9637], ["O", 0.9553, 0.4481, 0.6309], ["Al", 0.424, 0.9352, 0.9289], ["O", 0.1692, 0.0503, 0.9184], ["Si", 0.3657, 0.3276, 0.8732], ["O", 0.5868, 0.6532, 0.9141], ["Si", 0.2919, 0.2745, 0.7591], ["O", 0.5132, 0.9929, 0.9649], ["N", 0.519, 0.533, 0.961], ["O", 0.3407, 0.1765, 0.9627], ["Si", 0.8847, 0.057, 0.8824], ["N", 0.3161, 0.1495, 0.8659], ["O", 0.252, 0.775, 0.9186], ["Al", 0.4783, 0.2576, 0.6526], ["O", 0.9757, 0.9754, 0.6296], ["O", 0.6051, 0.449, 0.7181], ["O", 0.8192, 0.8309, 0.6764], ["O", 0.0101, 0.6238, 0.7366], ["O", 0.1221, 0.1657, 0.7635], ["Si", 0.6714, 0.9874, 0.6418], ["O", 0.8601, 0.5482, 0.6857], ["Al", 0.7088, 0.7012, 0.9453], ["Si", 0.912, 0.644, 0.8809], ["O", 0.3901, 0.9577, 0.7613], ["O", 0.0801, 0.8192, 0.6919], ["O", 0.8868, 0.5599, 0.9121], ["O", 0.8188, 0.64, 0.9666], ["O", 0.4649, 0.6882, 0.8713], ["O", 0.4839, 0.7909, 0.785], ["O", 0.6833, 0.8369, 0.9667], ["O", 0.4022, 0.3247, 0.7864], ["Al", 0.5904, 0.406, 0.7854], ["O", 0.1954, 0.7019, 0.7804], ["O", 0.0058, 0.0246, 0.9655], ["O", 0.3491, 0.7136, 0.7349], ["O", 0.5986, 0.7026, 0.7201], ["N", 0.6474, 0.2792, 0.7707], ["O", 0.5894, 0.1627, 0.8592], ["Al", 0.6539, 0.5893, 0.8432], ["O", 0.3303, 0.6922, 0.9669], ["O", 0.5358, 0.9955, 0.6281], ["N", 0.0767, 0.8058, 0.8799], ["O", 0.7441, 0.8952, 0.8801], ["O", 0.1694, 0.8444, 0.6334], ["O", 0.9474, 0.1247, 0.9155], ["Al", 0.315, 0.6764, 0.6641], ["Si", 0.4269, 0.3418, 0.7124], ["Al", 0.982, 0.3069, 0.6472], ["O", 0.831, 0.6894, 0.6295], ["Al", 0.8501, 0.5062, 0.9472], ["O", 0.4924, 0.1363, 0.6753], ["Si", 0.4311, 0.5015, 0.9289], ["Al", 0.0422, 0.9061, 0.9411], ["Si", 0.345, 0.1755, 0.927], ["Si", 0.9815, 0.1585, 0.9495], ["Al", 0.8528, 0.4739, 0.8252]]}, "definitions": "The barrier for holes is the channel's valence edge less the insulator's, and that for electrons is the insulator's conduction edge less the channel's. By our own rule, the glass's valence edge passes over one filled level for every 20 anions, which in oxides usually puts it 0.2 to 0.7 eV under the highest, and with nitrogen can put it further. Its conduction edge passes over up to as many empty levels that are spread over fewer than ten atoms.", "run_times": ["r²SCAN and HSE06 on the channel's crystal (8 atoms): 8 s on 16 vCPUs (Intel Xeon).", "melt, quench and vibrations of the glass with PET-MAD, 6 runs (124 atoms): 2,225 to 3,241 s each on 4 vCPUs (AMD EPYC).", "r²SCAN relaxation of the glass in the DFT code, 6 runs (124 atoms): 115 to 308 s each on 16 vCPUs (AMD EPYC, Intel Xeon).", "levels of the glass in the DFT code, once with HSE06 and twice with dielectric-dependent PBE0, 6 runs (124 atoms): 202 to 381 s each on 16 vCPUs (AMD EPYC, Intel Xeon).", "melt and quench of the insulator on the channel with PET-MAD, 10 runs (293 atoms): 526 to 2,030 s each on 16 vCPUs (AMD EPYC, Intel Xeon).", "r²SCAN relaxation of the stack in the DFT code, 10 runs (389 atoms): 219 to 579 s each on 16 vCPUs (Intel Xeon)."]}